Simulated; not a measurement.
{"material": "monolayer SnSe on Mo(100)", "family": "contacts to monolayer semiconductors", "design": {"channel": "SnSe", "contact": "Mo", "face": "(100)"}, "system": "monolayer SnSe on Mo(100)", "channel": "SnSe", "contact": "Mo", "contact_structure": "bcc", "contact_face": "(100)", "method": "One unstrained sheet on a slab of the contact, relaxed in r²SCAN+rVV10 by our DFT code, with 0.1 eV of Gaussian smearing, from a structure that the learned potential PET-MAD had chosen and relaxed. The free sheet's HSE06 band edges, with spin–orbit shifts from r²SCAN in VASP, are placed by the electrostatic potential at the sheet's innermost atoms. The values are the cells' weighted mean.", "check_against_measurements": {"summary": "Against published spectra of 18 monolayers on clean conductors (such as those of Bruix et al.), hole barriers were 0.20 eV off (root mean square, and 0.64 at worst), and the change from one channel to another 0.13 eV off, while three monolayer transistors' electron barriers (Xing et al. and Liu et al.) were 0.16 to 0.63 eV under the calculated ones. The change from one contact to another is much less sure: in those spectra it was 0.23 eV off, no better than predicting no change (0.20), and in devices, mostly of thicker flakes that were calculated as one sheet, it was 0.34 eV off against 0.42, a gain that rests on one laboratory's series, with only 5 of 14 large calculated changes measured at half their size or more. One more measured contact gave no result, as its relaxation didn't settle. A later comparison, with one spectrum each of MoSSe, WSSe, PtTe₂, phosphorene, arsenene and PbI₂ (such as that of Sakano et al.), was worse: their hole barriers were 0.38 eV off (0.73 for phosphorene), and a change of channel 0.41 eV, against 0.73 for predicting none. Beyond those, only the dichalcogenides of Mo and W, PtSe₂, InSe and GaSe were compared. The other properties, the metallic compounds and most of the other contacts weren't.", "properties": {"electron barrier": {"bar": "missed, with an error of 0.23 eV in a change of contact in spectra, against 0.20 for predicting no change, though it met the bar in devices and, over all the spectra, for a change of channel", "least_change_taken_as_resolved": "0.45 eV"}, "hole barrier": {"bar": "missed, with an error of 0.23 eV in a change of contact in spectra, against 0.20 for predicting no change, though it met the bar in devices and, over all the spectra, for a change of channel", "least_change_taken_as_resolved": "0.45 eV"}}, "failed": {"a barrier's change between two contacts, against spectra": "an error in a change of 0.23 eV, against a bar of 0.40 and 0.20 for predicting no change, though it beat that against devices"}}, "limits": "This is an ideal, clean and static contact to an undoped sheet, unlike a metal that is evaporated straight onto one. The free sheet's edges are moved rigidly, which leaves out the contact's screening of the gap and the mixing of their states. Barriers read from transistors can be far lower. Only pure Fe, Co and Ni have spin, and no charge density wave is looked for, though a contact's free top layer can relax into one. The sheet can shift one thin slab's work function by up to about 0.3 eV.", "caution": "Some of these results are doubtful; see the notes after them.", "definitions": "The electron barrier is the sheet's conduction edge less the Fermi level, and the hole barrier the Fermi level less its valence edge. The spacing is between the two facing planes of atoms. The work of separation parts the two without letting either relax.", "free_sheet": {"structure": "puckered", "lattice_A": [4.163, 4.5], "ionisation_energy_eV": 4.752, "electron_affinity_eV": 3.206}, "values": {"electron_barrier_eV": 0.554, "hole_barrier_eV": 0.991, "work_function_of_slab_underside_eV": 3.912, "vacuum_level_change_on_adding_sheet_eV": 0.357, "rigid_work_of_separation_J_per_m2": 4.202, "spacing_between_outer_planes_A": 1.874}, "cells": [{"contact_thickness": "6 planes", "contact_strains": [0.0249, -0.004], "area_A2": 131.15, "weight": 0.5, "values": {"electron_barrier_eV": 0.527, "hole_barrier_eV": 1.018, "work_function_of_slab_underside_eV": 3.876, "vacuum_level_change_on_adding_sheet_eV": 0.34, "rigid_work_of_separation_J_per_m2": 4.058, "spacing_between_outer_planes_A": 1.897}, "largest_force_eV_per_A": 0.025, "structure_from_learned_potential": {"cell_A": [[4.163, 9.0, 0.0], [-12.489, 4.5, 0.0], [0.0, 0.0, 27.395]], "symbols": ["Sn", "Sn", "Se", "Se", "Sn", "Sn", "Se", "Se", "Sn", "Sn", "Se", "Se", "Sn", "Sn", "Se", "Se", "Sn", "Sn", "Se", "Se", "Sn", "Sn", "Se", "Se", "Sn", "Sn", "Se", "Se", "Mo", "Mo", "Mo", "Mo", "Mo", "Mo", "Mo", "Mo", "Mo", "Mo", "Mo", "Mo", "Mo", "Mo", "Mo", "Mo", "Mo", "Mo", "Mo", "Mo", "Mo", "Mo", "Mo", "Mo", "Mo", "Mo", "Mo", "Mo", "Mo", "Mo", "Mo", "Mo", "Mo", "Mo", "Mo", "Mo", "Mo", "Mo", "Mo", "Mo", "Mo", "Mo", "Mo", "Mo", "Mo", "Mo", "Mo", "Mo", "Mo", "Mo", "Mo", "Mo", "Mo", "Mo", "Mo", "Mo", "Mo", "Mo", "Mo", "Mo", "Mo", "Mo", "Mo", "Mo", "Mo", "Mo", "Mo", "Mo", "Mo", "Mo", "Mo", "Mo", "Mo", "Mo", "Mo", "Mo", "Mo", "Mo"], "positions_A": [[-7.714, 5.497, 16.308], [-6.213, 7.617, 19.55], [-8.191, 5.64, 19.053], [-5.798, 8.38, 16.792], [-8.315, 9.15, 16.828], [-5.936, 11.646, 19.322], [-8.144, 9.813, 19.355], [-6.938, 11.869, 15.973], [-4.334, 5.173, 16.277], [-2.52, 7.046, 19.564], [-4.422, 5.251, 18.927], [-2.928, 8.062, 16.84], [-4.225, 11.437, 16.743], [-2.044, 11.344, 19.803], [-4.189, 9.887, 20.395], [-1.645, 11.242, 16.827], [-0.312, 1.378, 16.772], [2.09, 2.675, 19.507], [-0.084, 0.828, 19.344], [1.947, 3.059, 16.791], [-0.972, 4.901, 16.291], [1.201, 7.41, 18.994], [-0.54, 5.214, 18.999], [2.44, 7.53, 15.955], [-0.381, 8.024, 16.545], [1.694, 11.409, 19.576], [-0.062, 9.48, 20.379], [1.284, 10.927, 16.794], [1.053, 9.418, 14.626], [0.68, 6.293, 14.532], [0.423, 3.162, 14.652], [0.003, -0.065, 14.535], [-2.251, 9.691, 14.817], [-2.591, 6.658, 14.691], [-2.815, 3.437, 14.675], [-5.515, 9.983, 14.654], [-5.843, 6.932, 14.66], [-6.076, 3.713, 14.697], [-8.632, 10.463, 14.526], [-9.056, 7.255, 14.636], [-9.329, 4.088, 14.551], [2.396, 7.655, 13.056], [2.06, 4.507, 13.131], [-10.699, 5.888, 13.143], [-6.868, 11.736, 13.063], [-0.803, 7.992, 13.194], [-1.125, 4.854, 13.138], [-1.407, 1.775, 13.142], [-4.026, 8.3, 13.189], [-4.326, 5.185, 13.163], [-4.636, 2.082, 13.192], [-7.236, 8.612, 13.144], [-7.526, 5.52, 13.144], [-3.683, 11.388, 13.202], [-8.646, 10.385, 11.511], [-8.967, 7.27, 11.511], [-9.287, 4.154, 11.511], [-5.444, 10.039, 11.511], [0.64, 6.231, 11.511], [0.32, 3.116, 11.511], [-8.326, 13.501, 11.511], [-2.562, 6.577, 11.511], [-2.882, 3.462, 11.511], [0.961, 9.347, 11.511], [-5.764, 6.924, 11.511], [-6.085, 3.808, 11.511], [-2.242, 9.693, 11.511], [-7.205, 8.654, 10.015], [-7.526, 5.539, 10.015], [-3.683, 11.424, 10.015], [-4.003, 8.308, 10.015], [-10.408, 9.0, 10.015], [-10.728, 5.885, 10.015], [-6.885, 11.77, 10.015], [-1.121, 4.846, 10.015], [-1.441, 1.731, 10.015], [2.402, 7.616, 10.015], [-4.323, 5.193, 10.015], [-4.644, 2.077, 10.015], [-0.801, 7.962, 10.015], [-5.764, 6.924, 8.332], [-6.085, 3.808, 8.332], [-2.242, 9.693, 8.332], [-2.562, 6.577, 8.332], [-8.967, 7.27, 8.332], [-9.287, 4.154, 8.332], [-5.444, 10.039, 8.332], [0.32, 3.116, 8.332], [0.0, 0.0, 8.332], [-8.646, 10.385, 8.332], [-2.882, 3.462, 8.332], [0.961, 9.347, 8.332], [0.64, 6.231, 8.332], [-4.323, 5.193, 7.0], [-4.644, 2.077, 7.0], [-0.801, 7.962, 7.0], [-1.121, 4.846, 7.0], [-7.526, 5.539, 7.0], [-3.683, 11.424, 7.0], [-4.003, 8.308, 7.0], [-10.728, 5.885, 7.0], [-6.885, 11.77, 7.0], [-7.205, 8.654, 7.0], [-1.441, 1.731, 7.0], [2.402, 7.616, 7.0], [-10.408, 9.0, 7.0]]}, "structure_after_dft": {"cell_A": [[4.163, 9.0, 0.0], [-12.489, 4.5, 0.0], [0.0, 0.0, 27.395]], "symbols": ["Sn", "Sn", "Se", "Se", "Sn", "Sn", "Se", "Se", "Sn", "Sn", "Se", "Se", "Sn", "Sn", "Se", "Se", "Sn", "Sn", "Se", "Se", "Sn", "Sn", "Se", "Se", "Sn", "Sn", "Se", "Se", "Mo", "Mo", "Mo", "Mo", "Mo", "Mo", "Mo", "Mo", "Mo", "Mo", "Mo", "Mo", "Mo", "Mo", "Mo", "Mo", "Mo", "Mo", "Mo", "Mo", "Mo", "Mo", "Mo", "Mo", "Mo", "Mo", "Mo", "Mo", "Mo", "Mo", "Mo", "Mo", "Mo", "Mo", "Mo", "Mo", "Mo", "Mo", "Mo", "Mo", "Mo", "Mo", "Mo", "Mo", "Mo", "Mo", "Mo", "Mo", "Mo", "Mo", "Mo", "Mo", "Mo", "Mo", "Mo", "Mo", "Mo", "Mo", "Mo", "Mo", "Mo", "Mo", "Mo", "Mo", "Mo", "Mo", "Mo", "Mo", "Mo", "Mo", "Mo", "Mo", "Mo", "Mo", "Mo", "Mo", "Mo", "Mo"], "positions_A": [[-7.764, 5.485, 16.238], [-6.242, 7.537, 19.567], [-8.163, 5.6, 18.936], [-5.834, 8.339, 16.807], [-8.294, 9.166, 16.8], [-5.829, 11.575, 19.284], [-8.145, 9.819, 19.3], [-6.931, 11.925, 16.004], [-4.342, 5.172, 16.247], [-2.473, 7.061, 19.499], [-4.431, 5.301, 18.866], [-2.956, 8.035, 16.831], [-4.227, 11.396, 16.709], [-1.992, 11.282, 19.769], [-4.076, 9.753, 20.282], [-1.658, 11.264, 16.83], [-0.371, 1.424, 16.686], [2.088, 2.604, 19.464], [-0.092, 0.796, 19.233], [1.963, 3.121, 16.762], [-0.948, 4.911, 16.237], [1.212, 7.31, 18.908], [-0.532, 5.13, 18.915], [2.417, 7.515, 15.964], [-0.394, 8.041, 16.516], [1.742, 11.373, 19.591], [-0.032, 9.427, 20.303], [1.251, 10.939, 16.818], [1.09, 9.427, 14.593], [0.69, 6.287, 14.485], [0.401, 3.165, 14.609], [-0.007, -0.07, 14.505], [-2.248, 9.695, 14.757], [-2.583, 6.671, 14.64], [-2.839, 3.426, 14.642], [-5.546, 9.97, 14.622], [-5.829, 6.939, 14.628], [-6.081, 3.71, 14.636], [-8.625, 10.47, 14.511], [-9.038, 7.257, 14.592], [-9.337, 4.072, 14.502], [2.392, 7.661, 13.073], [2.06, 4.517, 13.101], [-10.696, 5.887, 13.112], [-6.868, 11.725, 13.082], [-0.798, 8.0, 13.176], [-1.133, 4.866, 13.137], [-1.41, 1.775, 13.129], [-4.033, 8.3, 13.164], [-4.325, 5.188, 13.168], [-4.633, 2.087, 13.159], [-7.244, 8.61, 13.133], [-7.516, 5.513, 13.144], [-3.69, 11.378, 13.181], [-8.646, 10.385, 11.518], [-8.967, 7.27, 11.518], [-9.287, 4.154, 11.518], [-5.444, 10.039, 11.518], [0.64, 6.231, 11.518], [0.32, 3.116, 11.518], [-8.326, 13.501, 11.518], [-2.562, 6.577, 11.518], [-2.882, 3.462, 11.518], [0.961, 9.347, 11.518], [-5.764, 6.924, 11.518], [-6.085, 3.808, 11.518], [-2.242, 9.693, 11.518], [-7.205, 8.654, 10.036], [-7.526, 5.539, 10.036], [-3.683, 11.424, 10.036], [-4.003, 8.308, 10.036], [-10.408, 9.0, 10.036], [-10.728, 5.885, 10.036], [-6.885, 11.77, 10.036], [-1.121, 4.846, 10.036], [-1.441, 1.731, 10.036], [2.402, 7.616, 10.036], [-4.323, 5.193, 10.036], [-4.644, 2.077, 10.036], [-0.801, 7.962, 10.036], [-5.764, 6.924, 8.377], [-6.085, 3.808, 8.377], [-2.242, 9.693, 8.377], [-2.562, 6.577, 8.377], [-8.967, 7.27, 8.377], [-9.287, 4.154, 8.377], [-5.444, 10.039, 8.377], [0.32, 3.116, 8.377], [0.0, 0.0, 8.377], [-8.646, 10.385, 8.377], [-2.882, 3.462, 8.377], [0.961, 9.347, 8.377], [0.64, 6.231, 8.377], [-4.323, 5.193, 7.04], [-4.644, 2.077, 7.04], [-0.801, 7.962, 7.04], [-1.121, 4.846, 7.04], [-7.526, 5.539, 7.04], [-3.683, 11.424, 7.04], [-4.003, 8.308, 7.04], [-10.728, 5.885, 7.04], [-6.885, 11.77, 7.04], [-7.205, 8.654, 7.04], [-1.441, 1.731, 7.04], [2.402, 7.616, 7.04], [-10.408, 9.0, 7.04]]}}, {"contact_thickness": "7 planes", "contact_strains": [0.0249, -0.004], "area_A2": 131.15, "weight": 0.5, "values": {"electron_barrier_eV": 0.581, "hole_barrier_eV": 0.965, "work_function_of_slab_underside_eV": 3.949, "vacuum_level_change_on_adding_sheet_eV": 0.373, "rigid_work_of_separation_J_per_m2": 4.346, "spacing_between_outer_planes_A": 1.851}, "largest_force_eV_per_A": 0.025, "structure_from_learned_potential": {"cell_A": [[4.163, 9.0, 0.0], [-12.489, 4.5, 0.0], [0.0, 0.0, 29.383]], "symbols": ["Sn", "Sn", "Se", "Se", "Sn", "Sn", "Se", "Se", "Sn", "Sn", "Se", "Se", "Sn", "Sn", "Se", "Se", "Sn", "Sn", "Se", "Se", "Sn", "Sn", "Se", "Se", "Sn", "Sn", "Se", "Se", "Mo", "Mo", "Mo", "Mo", "Mo", "Mo", "Mo", "Mo", "Mo", "Mo", "Mo", "Mo", "Mo", "Mo", "Mo", "Mo", "Mo", "Mo", "Mo", "Mo", "Mo", "Mo", "Mo", "Mo", "Mo", "Mo", "Mo", "Mo", "Mo", "Mo", "Mo", "Mo", "Mo", "Mo", "Mo", "Mo", "Mo", "Mo", "Mo", "Mo", "Mo", "Mo", "Mo", "Mo", "Mo", "Mo", "Mo", "Mo", "Mo", "Mo", "Mo", "Mo", "Mo", "Mo", "Mo", "Mo", "Mo", "Mo", "Mo", "Mo", "Mo", "Mo", "Mo", "Mo", "Mo", "Mo", "Mo", "Mo", "Mo", "Mo", "Mo", "Mo", "Mo", "Mo", "Mo", "Mo", "Mo", "Mo", "Mo", "Mo", "Mo", "Mo", "Mo", "Mo", "Mo", "Mo", "Mo", "Mo", "Mo", "Mo", "Mo"], "positions_A": [[-13.501, 9.453, 17.993], [-10.152, 11.937, 20.742], [-12.24, 9.927, 21.785], [-9.939, 11.896, 17.757], [-12.463, 15.508, 18.202], [-9.572, 16.049, 20.456], [-11.952, 14.708, 20.72], [-9.593, 15.255, 17.579], [-7.299, 8.75, 17.874], [-5.479, 11.117, 21.22], [-8.435, 9.974, 20.983], [-5.463, 11.474, 18.274], [-6.819, 14.062, 18.33], [-6.113, 17.102, 21.174], [-7.937, 13.839, 20.767], [-6.431, 16.708, 18.301], [-4.266, 5.21, 17.913], [-1.465, 7.081, 20.629], [-3.6, 5.287, 20.58], [-0.779, 7.991, 17.589], [-4.107, 8.342, 17.864], [-1.711, 11.914, 21.307], [-3.232, 10.155, 22.383], [-2.497, 11.304, 18.415], [-3.463, 14.524, 17.923], [-1.568, 15.42, 21.867], [-3.696, 14.389, 20.556], [-1.402, 17.52, 20.168], [1.103, 9.276, 16.294], [0.705, 6.349, 16.164], [0.384, 3.153, 16.206], [-0.112, -0.02, 16.153], [-2.237, 9.738, 16.28], [-2.532, 6.634, 16.173], [-2.83, 3.427, 16.233], [-5.486, 10.092, 16.187], [-5.812, 6.886, 16.167], [-6.159, 3.759, 16.279], [-8.682, 10.432, 16.118], [-9.065, 7.292, 16.247], [-9.359, 4.085, 16.265], [2.392, 7.629, 14.605], [2.119, 4.522, 14.692], [-10.712, 5.874, 14.72], [-6.917, 11.747, 14.686], [-0.788, 7.976, 14.666], [-1.099, 4.853, 14.711], [-1.418, 1.741, 14.645], [-3.992, 8.326, 14.69], [-4.34, 5.181, 14.702], [-4.652, 2.075, 14.73], [-7.203, 8.614, 14.693], [-7.548, 5.506, 14.71], [-3.7, 11.429, 14.728], [-8.646, 10.385, 13.108], [-8.967, 7.27, 13.108], [-9.287, 4.154, 13.108], [-5.444, 10.039, 13.108], [0.64, 6.231, 13.108], [0.32, 3.116, 13.108], [-8.326, 13.501, 13.108], [-2.562, 6.577, 13.108], [-2.882, 3.462, 13.108], [0.961, 9.347, 13.108], [-5.764, 6.924, 13.108], [-6.085, 3.808, 13.108], [-2.242, 9.693, 13.108], [-7.205, 8.654, 11.538], [-7.526, 5.539, 11.538], [-3.683, 11.424, 11.538], [-4.003, 8.308, 11.538], [-10.408, 9.0, 11.538], [-10.728, 5.885, 11.538], [-6.885, 11.77, 11.538], [-1.121, 4.846, 11.538], [-1.441, 1.731, 11.538], [2.402, 7.616, 11.538], [-4.323, 5.193, 11.538], [-4.644, 2.077, 11.538], [-0.801, 7.962, 11.538], [-5.764, 6.924, 9.993], [-6.085, 3.808, 9.993], [-2.242, 9.693, 9.993], [-2.562, 6.577, 9.993], [-8.967, 7.27, 9.993], [-9.287, 4.154, 9.993], [-5.444, 10.039, 9.993], [0.32, 3.116, 9.993], [0.0, 0.0, 9.993], [-8.646, 10.385, 9.993], [-2.882, 3.462, 9.993], [0.961, 9.347, 9.993], [0.64, 6.231, 9.993], [-4.323, 5.193, 8.339], [-4.644, 2.077, 8.339], [-0.801, 7.962, 8.339], [-1.121, 4.846, 8.339], [-7.526, 5.539, 8.339], [-3.683, 11.424, 8.339], [-4.003, 8.308, 8.339], [-10.728, 5.885, 8.339], [-6.885, 11.77, 8.339], [-7.205, 8.654, 8.339], [-1.441, 1.731, 8.339], [2.402, 7.616, 8.339], [-10.408, 9.0, 8.339], [-2.882, 3.462, 7.0], [0.961, 9.347, 7.0], [0.64, 6.231, 7.0], [0.32, 3.116, 7.0], [-6.085, 3.808, 7.0], [-2.242, 9.693, 7.0], [-2.562, 6.577, 7.0], [-9.287, 4.154, 7.0], [-5.444, 10.039, 7.0], [-5.764, 6.924, 7.0], [-8.326, 13.501, 7.0], [-8.646, 10.385, 7.0], [-8.967, 7.27, 7.0]]}, "structure_after_dft": {"cell_A": [[4.163, 9.0, 0.0], [-12.489, 4.5, 0.0], [0.0, 0.0, 29.383]], "symbols": ["Sn", "Sn", "Se", "Se", "Sn", "Sn", "Se", "Se", "Sn", "Sn", "Se", "Se", "Sn", "Sn", "Se", "Se", "Sn", "Sn", "Se", "Se", "Sn", "Sn", "Se", "Se", "Sn", "Sn", "Se", "Se", "Mo", "Mo", "Mo", "Mo", "Mo", "Mo", "Mo", "Mo", "Mo", "Mo", "Mo", "Mo", "Mo", "Mo", "Mo", "Mo", "Mo", "Mo", "Mo", "Mo", "Mo", "Mo", "Mo", "Mo", "Mo", "Mo", "Mo", "Mo", "Mo", "Mo", "Mo", "Mo", "Mo", "Mo", "Mo", "Mo", "Mo", "Mo", "Mo", "Mo", "Mo", "Mo", "Mo", "Mo", "Mo", "Mo", "Mo", "Mo", "Mo", "Mo", "Mo", "Mo", "Mo", "Mo", "Mo", "Mo", "Mo", "Mo", "Mo", "Mo", "Mo", "Mo", "Mo", "Mo", "Mo", "Mo", "Mo", "Mo", "Mo", "Mo", "Mo", "Mo", "Mo", "Mo", "Mo", "Mo", "Mo", "Mo", "Mo", "Mo", "Mo", "Mo", "Mo", "Mo", "Mo", "Mo", "Mo", "Mo", "Mo", "Mo", "Mo"], "positions_A": [[-13.426, 9.45, 17.989], [-10.281, 11.979, 20.49], [-12.518, 8.907, 22.114], [-9.968, 11.913, 17.664], [-12.366, 15.494, 18.34], [-9.454, 16.158, 20.336], [-11.77, 14.946, 21.036], [-9.597, 15.214, 17.435], [-7.361, 8.791, 17.868], [-5.097, 11.026, 21.148], [-8.658, 9.963, 20.806], [-5.427, 11.511, 18.349], [-6.938, 13.804, 18.381], [-5.943, 16.849, 21.214], [-8.136, 13.694, 20.799], [-6.472, 16.444, 18.377], [-4.264, 5.2, 17.863], [-1.051, 6.428, 20.625], [-3.742, 5.226, 20.497], [-0.771, 8.016, 17.609], [-4.108, 8.361, 17.823], [-1.309, 11.949, 22.05], [-2.755, 9.879, 21.476], [-2.371, 11.279, 18.276], [-3.414, 14.469, 17.911], [-1.584, 15.436, 21.847], [-3.48, 14.049, 20.531], [-1.499, 17.508, 20.086], [1.057, 9.278, 16.304], [0.646, 6.346, 16.106], [0.407, 3.169, 16.176], [-0.069, -0.045, 16.093], [-2.227, 9.726, 16.197], [-2.53, 6.638, 16.151], [-2.849, 3.435, 16.206], [-5.492, 10.115, 16.192], [-5.808, 6.902, 16.122], [-6.108, 3.753, 16.195], [-8.673, 10.391, 16.068], [-9.07, 7.235, 16.246], [-9.283, 4.093, 16.205], [2.387, 7.614, 14.597], [2.106, 4.502, 14.659], [-10.7, 5.87, 14.683], [-6.908, 11.74, 14.65], [-0.807, 7.981, 14.662], [-1.118, 4.856, 14.688], [-1.407, 1.748, 14.655], [-4.02, 8.329, 14.668], [-4.328, 5.205, 14.667], [-4.642, 2.092, 14.686], [-7.213, 8.621, 14.674], [-7.545, 5.524, 14.682], [-3.705, 11.438, 14.669], [-8.646, 10.385, 13.1], [-8.967, 7.27, 13.1], [-9.287, 4.154, 13.1], [-5.444, 10.039, 13.1], [0.64, 6.231, 13.1], [0.32, 3.116, 13.1], [-8.326, 13.501, 13.1], [-2.562, 6.577, 13.1], [-2.882, 3.462, 13.1], [0.961, 9.347, 13.1], [-5.764, 6.924, 13.1], [-6.085, 3.808, 13.1], [-2.242, 9.693, 13.1], [-7.205, 8.654, 11.557], [-7.526, 5.539, 11.557], [-3.683, 11.424, 11.557], [-4.003, 8.308, 11.557], [-10.408, 9.0, 11.557], [-10.728, 5.885, 11.557], [-6.885, 11.77, 11.557], [-1.121, 4.846, 11.557], [-1.441, 1.731, 11.557], [2.402, 7.616, 11.557], [-4.323, 5.193, 11.557], [-4.644, 2.077, 11.557], [-0.801, 7.962, 11.557], [-5.764, 6.924, 9.996], [-6.085, 3.808, 9.996], [-2.242, 9.693, 9.996], [-2.562, 6.577, 9.996], [-8.967, 7.27, 9.996], [-9.287, 4.154, 9.996], [-5.444, 10.039, 9.996], [0.32, 3.116, 9.996], [0.0, 0.0, 9.996], [-8.646, 10.385, 9.996], [-2.882, 3.462, 9.996], [0.961, 9.347, 9.996], [0.64, 6.231, 9.996], [-4.323, 5.193, 8.392], [-4.644, 2.077, 8.392], [-0.801, 7.962, 8.392], [-1.121, 4.846, 8.392], [-7.526, 5.539, 8.392], [-3.683, 11.424, 8.392], [-4.003, 8.308, 8.392], [-10.728, 5.885, 8.392], [-6.885, 11.77, 8.392], [-7.205, 8.654, 8.392], [-1.441, 1.731, 8.392], [2.402, 7.616, 8.392], [-10.408, 9.0, 8.392], [-2.882, 3.462, 7.041], [0.961, 9.347, 7.041], [0.64, 6.231, 7.041], [0.32, 3.116, 7.041], [-6.085, 3.808, 7.041], [-2.242, 9.693, 7.041], [-2.562, 6.577, 7.041], [-9.287, 4.154, 7.041], [-5.444, 10.039, 7.041], [-5.764, 6.924, 7.041], [-8.326, 13.501, 7.041], [-8.646, 10.385, 7.041], [-8.967, 7.27, 7.041]]}}], "notes_on_the_results": {"notes": ["in the first cell, the atoms of the sheet's lowest plane lie from 1.64 to 2.21 Å over the contact's top plane, and the barriers are means over places that differ by up to 0.43 eV", "in the second cell, the atoms of the sheet's lowest plane lie from 1.65 to 2.21 Å over the contact's top plane, and the barriers are means over places that differ by up to 0.81 eV", "a bond in the sheet has changed by over 10%, so the barriers only say where the free sheet's edges would lie"]}, "run_times": ["starting structure from the learned potential PET-MAD, 2 runs (106 to 119 atoms): 140 to 155 s each on 16 vCPUs (AMD EPYC).", "r²SCAN+rVV10 relaxation in our DFT code, 3 runs (106 to 119 atoms): 354 to 2,617 s each on 60 vCPUs (AMD EPYC).", "r²SCAN+rVV10 single point in our DFT code, 2 runs (106 to 119 atoms): 235 to 256 s each on 60 vCPUs (AMD EPYC).", "r²SCAN+rVV10 single points on the whole and its two parts in our DFT code (106 atoms): 130 s on 60 vCPUs (AMD EPYC).", "r²SCAN+rVV10 single points on the whole and its two parts in our DFT code (119 atoms): 225 s on 60 vCPUs (AMD EPYC)."]}